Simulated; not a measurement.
{"formula": "AlVMoO6", "space_group": "P4_2nm", "property": "dielectric response", "method": {"name": "r²SCAN+U (U = 1 eV on V and 2.7 eV on Mo) finite displacements for the vibrations and the Born charges, by forces and Berry phases, and HSE06 perturbation theory for the electronic permittivity, at 0 K, in its magnetic order", "program": "dft", "known_error": "In our tests of this method on magnetic insulators in which HSE06 gave a value, most of them with a U, the electronic permittivity was typically 5% from the measured one (12 crystals, whose mean errors reached 10%), and the static one typically 7% (15, many measured at room temperature, whose mean errors reached 21%), but no tested crystal had a moment on a 4d or 5d metal."}, "notes": ["Perturbation theory here doesn't take r²SCAN with spin, so the electronic permittivity is HSE06's, on the same structure.", "The indices and the reflectance, at normal incidence, hold well below the gap and above the vibrations, and the polarisability is by Clausius and Mossotti's relation. A single permittivity is a mean over directions, and the single index and the reflectance follow from the mean electronic permittivity. The principal indices are listed lowest first, and the birefringence is their spread.", "Tensors have x along a and y in the plane of a and b, and a Born tensor is that of the atom at its site's listed position, with a row for each direction of the field. An element's sites are numbered in the structure's order.", "The listed frequencies are harmonic, at Γ and transverse, with each degenerate set given once. Stability away from Γ wasn't calculated.", "The static permittivity is for a cell that keeps its shape, so it leaves out any part from a piezoelectric strain.", "The remaining notes are on the crystal's structure and ground state.", "The gap in r²SCAN+U may be too narrow, but a U on Mo or W can also open a gap in a crystal that is really a metal.", "r²SCAN+U can choose the wrong magnetic order, or give one to a crystal that really has none.", "A U can give moments to a compound with one d electron that really has none, as it does the metal SrVO₃, and VO₂, whose ions really pair."], "caution": "Some of these results are doubtful; see the notes after them.", "values": {"static_permittivity": 54.8, "electronic_permittivity": 6.14, "ionic_permittivity": 48.6, "refractive_index": 2.48, "principal_refractive_indices": [2.447, 2.447, 2.537], "birefringence": 0.09, "reflectance_below_the_gap": 0.18, "electronic_polarisability_Å3_per_formula_unit": 13.5, "static_permittivity_tensor": [[61.4, 0, 0], [0, 61.4, 0], [0, 0, 41.6]], "electronic_permittivity_tensor": [[5.99, 0, 0], [0, 5.99, 0], [0, 0, 6.44]], "born_charges_e": [{"site": "Al", "mean": 3.79, "tensor": [[3.95, -0.01, 0], [-0.01, 3.95, 0], [0, 0, 3.46]]}, {"site": "V", "mean": 6.24, "tensor": [[6.19, -1.49, 0], [-1.49, 6.19, 0], [0, 0, 6.33]]}, {"site": "Mo", "mean": 7.44, "tensor": [[7.2, -1.31, 0], [-1.31, 7.2, 0], [0, 0, 7.91]]}, {"site": "O1", "mean": -3.01, "tensor": [[-3.27, -1.89, 0.45], [-1.89, -3.27, 0.45], [0.63, 0.63, -2.49]]}, {"site": "O2", "mean": -3.05, "tensor": [[-3.22, -1.86, -0.68], [-1.86, -3.22, -0.68], [-0.92, -0.92, -2.71]]}, {"site": "O3", "mean": -2.66, "tensor": [[-2.17, -0.63, 0.14], [-0.63, -2.17, 0.14], [0.12, 0.12, -3.64]]}], "infrared_active_frequencies_cm-1": [97, 189, 220, 273, 277, 313, 317, 342, 387, 421, 438, 442, 454, 497, 500, 523, 543, 552, 624, 679, 717, 799], "permittivity_that_each_adds": [3.32, 11.0, 18.5, 10.6, 0.7, 0.08, 0.03, 0.0, 0.2, 0.29, 0.78, 0.23, 0.09, 0.05, 0.07, 2.15, 0.0, 0.15, 0.02, 0.3, 0.0, 0.0], "other_optical_frequencies_cm-1": [166, 178, 241, 279, 286, 360, 398, 415, 465, 503, 525, 618, 698, 725, 837], "highest_polar_longitudinal_frequency_cm-1": 864}, "structure": {"cell": {"a": 4.471, "c": 8.946}, "sites": [["Al", "2a", 0, 0, 0], ["V", "2a", 0, 0, 0.3374], ["Mo", "2a", 0, 0, 0.6648], ["O", "4c", 0.1976, 0.1976, 0.1626], ["O", "4c", 0.2016, 0.2016, 0.8382], ["O", "4c", 0.2036, 0.2036, 0.4971]], "relaxed_in": "r²SCAN+U (U = 1 eV on V and 2.7 eV on Mo)", "starting_structure": "a calculated one from the Alexandria database"}, "ground_state": {"method": "r²SCAN+U", "program": "dft", "energy_above_hull_meV_per_atom": 21, "magnetic_order": "antiferromagnetic"}, "notes_on_the_results": {"notes": ["Of the 48.6 that the ions add to the mean permittivity, 18.5 comes from the vibration at 220 cm⁻¹ (kinetic energy 63% O, 21% V and 11% Mo), 11.0 from that at 189 cm⁻¹ (28% Al, 26% V, 26% O and 20% Mo) and 10.6 from that at 273 cm⁻¹ (59% O, 23% Mo and 18% V). The lowest vibration that adds 0.1 or more is at 97 cm⁻¹ (62% Mo and 36% V), and adds 3.32. The polar vibrations' mean frequency, weighted by what each adds and taken over inverse squares, is 200 cm⁻¹.", "The lowest optical vibration's kinetic energy is 62% Mo and 36% V, and the highest one's 100% O.", "Where the gap without exact exchange is narrow or closed, as it is here, HSE06's electronic permittivity can be far off.", "For comparison, the crystal was relaxed again and calculated wholly in PBEsol, with a U of 4.38 eV on Mo and 2.4 eV on V. Its volume there is 0.2% smaller. Its gap on the k-mesh is then 1.29 eV. That gives a mean electronic permittivity of 7.34 and a static one of 49.6, with the lowest vibration at 110 cm⁻¹. That relaxation, and any run in PBEsol with phonons or Berry phases, count in this record's times, but not in its values."]}, "run_times": {"this_property": ["r²SCAN+U finite-difference Γ-point phonons with their ground state (18 atoms, 128 k-points, spin-polarised): 4.8 min on 16 vCPUs (AMD EPYC).", "r²SCAN+U single point with Berry-phase polarisation, 22 runs (18 atoms, 405 k-points, spin-polarised): 14 s to 2.6 min each on 16 vCPUs, summing to 15 min.", "HSE06 single point (18 atoms, 75 k-points, spin-polarised): 3.1 min on 16 vCPUs (Intel Xeon).", "HSE06 DFPT permittivity and Born charges with their ground state (18 atoms, 75 k-points, further k-points of its own for the field's response, spin-polarised): 5.5 min on 32 vCPUs (Intel Xeon).", "PBEsol+U single point, 5 runs (18 atoms, spin-polarised): from 11 s (36 k-points, light settings) to 40 s (216 k-points) on 4 vCPUs (AMD EPYC), summing to 95 s.", "PBEsol+U search for the lowest filling of the orbitals, 2 runs (18 atoms, spin-polarised, light settings): 11 s (18 k-points) and 51 s (16 k-points) on 4 vCPUs (AMD EPYC).", "PBEsol+U relaxation (18 atoms, 75 k-points, spin-polarised, 5 steps): 11 s on 16 vCPUs (AMD EPYC).", "PBEsol+U single point with band energies, 3 runs (18 atoms, 216 k-points, spin-polarised): from 21 s (bands at 68 k-points) to 24 s (bands at 67 k-points) on 16 vCPUs (AMD EPYC), summing to 69 s.", "PBEsol+U single point with band energies (18 atoms, 216 k-points, bands at 10 k-points, spin-polarised): 36 s on 4 vCPUs (AMD EPYC).", "PBEsol+U DFPT Γ-point phonons, permittivity and Born charges with their ground state (18 atoms, 128 k-points, further k-points of its own for the field's response, spin-polarised): 95 s on 16 vCPUs (AMD EPYC).", "Together these used 10 vCPU-hours."]}}